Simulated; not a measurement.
{"formula": "RbLiGaI3", "space_group": "P2_1/m", "property": "orbital make-up of the electronic states", "method": {"name": "r²SCAN+rVV10, with Löwdin's projections of the states", "program": "our DFT code", "known_error": "In our tests on 61 crystals, our DFT code and VASP agreed within 0.05 eV on a centre and 1 point on a share nine times in ten, but another choice of orbitals often changes a share by 10 to 60% of itself, and typically moves a centre by 0.1 eV, or by 0.3 for an early metal's d and 0.7 for a metal's p."}, "notes": ["Our DFT code projects the states on free atoms' orbitals, made orthogonal by Löwdin's method, and our own script averages over energy, so counts and shares are approximate.", "A shell's centre is the mean energy of the middle 80% of its filled states, over all its element's atoms, and its marks are the means around their 10% and 90% points. Its count includes its share of the bonds, so a formally empty shell has one too.", "Energies are from the valence-band top, and states are counted down to −17 eV. A shell may have gaps between its marks, so its centre is a mean and needn't be a level. Weight in a distant band can pull a mark far out, and the centre too.", "The shares of the highest filled and the lowest empty state are means over any states that are degenerate with them. Those within 0.3 eV can differ, since a flatter band nearby can outweigh that state.", "The rest of the states lies in shells that aren't named, such as most elements' outer s, or in no orbital, as between the atoms. Most metals' empty p shells aren't projected on, so their neighbours' counts and shares take in part of that weight.", "These states are calculated without spin–orbit coupling, which would split I 5p and Rb 4p.", "The remaining notes are on the crystal's structure and ground state.", "The gap of a halide in r²SCAN+rVV10 is typically 25 to 35% too narrow, by our tests."], "structure": {"cell": {"a": 9.854, "b": 4.704, "c": 10.506, "beta": 105.61}, "sites": [["Rb", "2e", 0.195, 0.25, 0.2337], ["Li", "2e", 0.0984, 0.25, 0.6126], ["Ga", "2e", 0.6597, 0.25, 0.129], ["I", "2e", 0.1023, 0.25, 0.8707], ["I", "2e", 0.5494, 0.25, 0.8251], ["I", "2e", 0.8076, 0.25, 0.481]], "relaxed_in": "r²SCAN+rVV10", "starting_structure": "a calculated one from the Alexandria database"}, "values": {"filled_shells": {"Rb 4p": {"electrons_per_atom": 6.0, "centre_eV": -10.71, "lower_mark_eV": -10.8, "upper_mark_eV": -10.6}, "Ga 4s": {"electrons_per_atom": 2.0, "centre_eV": -3.23, "lower_mark_eV": -4.7, "upper_mark_eV": -0.2}, "Ga 4p": {"electrons_per_atom": 1.1, "centre_eV": null, "lower_mark_eV": null, "upper_mark_eV": -1.6}, "I 5p": {"electrons_per_atom": 5.5, "centre_eV": -2.0, "lower_mark_eV": -3.2, "upper_mark_eV": -1.0}}, "shares_within_0.3_eV_of_the_valence_band_top_percent": {"I 5p": 62, "Ga 4s": 34, "Ga 4p": 1, "the rest": 3}, "shares_within_0.3_eV_of_the_conduction_band_bottom_percent": {"Ga 4p": 66, "I 5p": 6, "the rest": 28}, "shares_of_the_highest_filled_state_percent": {"I 5p": 63, "Ga 4s": 34, "Ga 4p": 2, "the rest": 2}, "shares_of_the_lowest_empty_state_percent": {"Ga 4p": 60, "I 5p": 3, "the rest": 37}}, "ground_state": {"method": "r²SCAN+rVV10", "program": "our DFT code", "energy_above_hull_meV_per_atom": 92, "magnetic_order": "none"}, "notes_on_the_results": {"notes": ["Part of Ga 4p lies far down, among the s bands, which pull its lower mark down to −12.1 eV, and can pull its centre too, which comes out at −3.51 eV, so neither is given as a value.", "The highest energy at which Rb 4p holds most of the states is −10.60 eV, and the next band begins 5.80 eV above that."]}, "run_times": {"this_property": ["Our DFT code, r²SCAN+rVV10 single point with density of states (12 atoms, 54 k-points, 432-point k-mesh for the density of states): 70 s on 16 vCPUs (Intel Xeon)."]}}